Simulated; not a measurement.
{"formula": "Cs2NaIrF6", "space_group": "Fm-3m", "property": "orbital make-up of the electronic states", "method": {"name": "r²SCAN, with Löwdin's projections of the states", "program": "our DFT code", "known_error": "In our tests on 61 crystals, our DFT code and VASP agreed within 0.05 eV on a centre and 1 point on a share nine times in ten, but another choice of orbitals often changes a share by 10 to 60% of itself, and typically moves a centre by 0.1 eV, or by 0.3 for an early metal's d and 0.7 for a metal's p."}, "notes": ["Our DFT code projects the states on free atoms' orbitals, made orthogonal by Löwdin's method, and our own script averages over energy, so counts and shares are approximate.", "A shell's centre is the mean energy of the middle 80% of its filled states, over all its element's atoms, and its marks are the means around their 10% and 90% points. Its count includes its share of the bonds, so a formally empty shell has one too.", "What a shell has below the lowest energy that is counted, as in the 2s bands of N, O and F, is left out, so its count can be short.", "Energies are from the valence-band top, and states are counted down to −12 eV, or −17 for Cs 5p. A shell may have gaps between its marks, so its centre is a mean and needn't be a level. Weight in a distant band can pull a mark far out, and the centre too.", "The shares of the highest filled and the lowest empty state are means over any states that are degenerate with them. Those within 0.3 eV can differ, since a flatter band nearby can outweigh that state.", "The rest of the states lies in shells that aren't named, such as most elements' outer s, or in no orbital, as between the atoms. Most metals' empty p shells aren't projected on, so their neighbours' counts and shares take in part of that weight.", "The empty d shell of Cs isn't projected on, so the other atoms' shares take in part of that weight.", "These states are calculated without spin–orbit coupling, which would split Cs 5p and Ir 5d.", "The remaining notes are on the crystal's structure and ground state.", "In our tests on compounds of Rh, Ir, Pd, Pt or Au with oxygen or a halogen, the gap in r²SCAN was typically 30 to 50% narrower than HSE06's, which may itself be too wide.", "With spin–orbit coupling a gap in r²SCAN is usually too narrow, so it needn't be nearer the real one than the gap without."], "structure": {"cell": {"a": 8.751}, "sites": [["Cs", "8c", 0.25, 0.25, 0.25], ["Na", "4a", 0, 0, 0], ["Ir", "4b", 0.5, 0.5, 0.5], ["F", "24e", 0.268, 0, 0]], "relaxed_in": "r²SCAN", "starting_structure": "a calculated one from the Materials Project"}, "values": {"filled_shells": {"Cs 5p": {"electrons_per_atom": 5.9, "centre_eV": -7.26, "lower_mark_eV": -7.8, "upper_mark_eV": -5.1}, "Ir 5d": {"electrons_per_atom": 7.0, "centre_eV": -1.75, "lower_mark_eV": -6.4, "upper_mark_eV": 0.0}, "F 2p": {"electrons_per_atom": 5.7, "centre_eV": -4.64, "lower_mark_eV": -6.6, "upper_mark_eV": -3.4}}, "shares_within_0.3_eV_of_the_valence_band_top_percent": {"Ir 5d": 76, "F 2p": 23, "the rest": 1}, "shares_within_0.3_eV_of_the_conduction_band_bottom_percent": {"Ir 5d": 68, "F 2p": 22, "the rest": 10}, "shares_of_the_highest_filled_state_percent": {"Ir 5d": 76, "F 2p": 24}, "shares_of_the_lowest_empty_state_percent": {"Ir 5d": 67, "F 2p": 19, "the rest": 15}}, "ground_state": {"method": "r²SCAN", "program": "our DFT code", "energy_above_hull_meV_per_atom": 0, "magnetic_order": "none"}, "notes_on_the_results": {"notes": ["The highest energy at which Cs 5p holds most of the states is −6.85 eV, with no empty range between that and the next filled states."]}, "run_times": {"this_property": ["Our DFT code, r²SCAN single point with density of states (10 atoms, 5×5×5 k-mesh, 11×11×11 k-mesh for the density of states): 4 s on 16 vCPUs (AMD EPYC)."]}}